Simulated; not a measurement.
{"formula": "CeCo2Al8", "space_group": "Pbam", "property": "relaxed structure and formation energy", "method": {"name": "r²SCAN", "program": "dft", "known_error": "On alloys and other crystals with few anions or none in our tests, it missed measured formation enthalpies by 0.05 eV per atom and volumes by 1.5% on average. Its competing phases and elements may have used any of our builds. Put on one zero, their energies agreed within 0.13 meV per atom in nine of ten, but about one magnetic run in fifty ended in another state."}, "notes": ["A learned potential took the relaxation's first steps, and DFT finished it. No distortion of lower symmetry was looked for, except any that an order of spins or orbitals brings, so the crystal may be unstable against one.", "The hull is built from a list of measured and predicted phases of these elements, in the same method. Most of those were relaxed by a learned potential and then loosely by DFT, which in a few left the potential's cell as it was.", "In our tests the cohesive energies of 22 transition metals missed by 0.4 eV per atom on average, and a compound carries its elements' errors in proportion.", "The states at the Fermi level are averaged over about 0.1 eV.", "A label such as Co1 counts that element's sites, in the structure's order.", "Our list of phases has no other structure of this formula, so none was compared.", "r²SCAN leaves the 4f electron of trivalent Ce at the Fermi level, which can make an insulator a metal. A partly filled 4f shell has several states in r²SCAN, and a calculation can end in one that is up to 0.1 eV per atom above the lowest. r²SCAN puts the magnetic metals Cr, Fe and Co too low in energy beside many of their compounds, so one that has been made can seem unstable, most of all where that element is among its competing phases. In our tests, the formation energies of CoSb, Co₂P, Zr₂Co, HfCo₂, FeGe, FeSi and Cr₃Si lay about 0.1 to 0.2 eV per atom above measured ones, but those of Pt's alloys with Cr or Fe (CrPt₃, FePt, FePt₃ and Fe₃Pt) lay about as far below.", "r²SCAN can give a metal moments that are too large, or that the real one lacks, and can choose the wrong order.", "The moment on Ce is the spin alone, without the orbital moment, which opposes the spin and is usually larger."], "caution": "Some of these results are doubtful; see the notes after them.", "values": {"formation_energy_eV_per_atom": -0.453, "energy_above_hull_meV_per_atom": 0, "cohesive_energy_eV_per_atom": 4.29, "band_gap_eV": 0.0, "states_at_fermi_level_per_eV_per_atom": 0.39, "unenhanced_sommerfeld_coefficient_mJ_per_K2_per_mol_of_atoms": 0.91, "density_g_per_cm3": 4.47, "volume_Å3_per_atom": 15.99, "magnetic_order": "antiferromagnetic", "kind_of_order_is_decided_in_this_method": false, "net_moment_μB_per_formula_unit": 0.0, "dimensions_of_bonding": 3, "is_polar": false, "nearest_neighbours_Å": {"Co–Al": 2.3, "Ce–Al": 3.11}, "neighbours": {"Ce": "13 Al at 3.11 to 3.31 Å", "Co1 and Co2": "9 Al at 2.30 to 2.58 Å", "Al1 and Al3": "2 Co at 2.30 to 2.33 Å (178 to 180° apart), 8 Al at 2.76 to 2.89 Å and 2 Ce at 3.18 to 3.31 Å", "Al2": "4 Co at 2.45 Å and 8 Al (2 at 2.61, 2 at 2.62 and 4 at 2.87 Å)", "Al4": "3 Co (1 at 2.46 and 2 at 2.51 Å) and 10 Al at 2.87 to 3.10 Å", "Al5, Al6, Al7, Al8 and Al9": "2 Co at 2.49 to 2.58 Å, 8 Al at 2.61 to 3.10 Å and 2 Ce at 3.11 to 3.18 Å"}, "shortest_distances_of_other_pairs_Å": {"Co–Co": 2.84, "Ce–Co": 3.94, "Ce–Ce": 3.99}, "lowest_mixture_of_other_formulas": [{"formula": "Co2Al5", "space_group": "P6_3/mmc", "share_of_atoms": 0.636, "formation_energy_eV_per_atom": -0.408, "structure_is_from": "the Materials Project"}, {"formula": "CeAl3", "space_group": "P6_3/mmc", "share_of_atoms": 0.364, "formation_energy_eV_per_atom": -0.45, "structure_is_from": "the Materials Project"}], "energy_above_that_mixture_meV_per_atom": -29}, "measured": ["Measured at an unlisted temperature: a = 12.472 Å, b = 14.387 Å and c = 4.022 Å (Treadwell et al., Inorganic Chemistry, 2014; COD 4341658). The relaxed volume is 2.5% smaller. In the measured cell, the relaxed fractional coordinates put every atom within 0.02 Å of its measured place.", "Measured: volume 16.40 Å³/atom (293 K, diffraction)."], "structure": {"cell": {"a": 12.369, "b": 14.273, "c": 3.985}, "sites": [["Ce", "4g", 0.1592, 0.1814, 0], ["Co", "4g", 0.0347, 0.5947, 0], ["Co", "4g", 0.1512, 0.9033, 0], ["Al", "2a", 0, 0, 0], ["Al", "2d", 0, 0.5, 0.5], ["Al", "4g", 0.0955, 0.7473, 0], ["Al", "4g", 0.1595, 0.4559, 0], ["Al", "4h", 0.0257, 0.8683, 0.5], ["Al", "4h", 0.0474, 0.3212, 0.5], ["Al", "4h", 0.1587, 0.6207, 0.5], ["Al", "4h", 0.1688, 0.0079, 0.5], ["Al", "4h", 0.2354, 0.8278, 0.5]], "relaxed_in": "r²SCAN", "before_relaxation": {"source": "a measured one from the Crystallography Open Database", "space_group": "Pbam", "cell": {"a": 12.472, "b": 14.387, "c": 4.022}, "sites": [["Ce", "4g", 0.1596, 0.1816, 0], ["Co", "4g", 0.0349, 0.5944, 0], ["Co", "4g", 0.1517, 0.9035, 0], ["Al", "2a", 0, 0, 0], ["Al", "2d", 0, 0.5, 0.5], ["Al", "4g", 0.0958, 0.7472, 0], ["Al", "4g", 0.1601, 0.4555, 0], ["Al", "4h", 0.0256, 0.8682, 0.5], ["Al", "4h", 0.0472, 0.3205, 0.5], ["Al", "4h", 0.1595, 0.6208, 0.5], ["Al", "4h", 0.1686, 0.0086, 0.5], ["Al", "4h", 0.2362, 0.8275, 0.5]]}}, "notes_on_the_results": {"notes": ["The formation energy is relative to fcc Ce, ferromagnetic fcc Co (lower in r²SCAN than its usual form) and fcc Al.", "The relaxed crystal is itself among the listed phases, one from the Materials Project, and the Materials Project or the COD lists a sample in its space group.", "The magnetic order is undecided, since the states that were compared may fill their orbitals differently."]}, "run_times": {"relaxation_and_ground_state": ["The learned potential PET-OMat, first guess at the structure, which DFT may not use (44 atoms): 8 s on 4 vCPUs (Intel Xeon).", "r²SCAN single point, 12 runs (spin-polarised): from 1.9 min (44 atoms, 12 k-points) to 19 min (44 atoms, 84 k-points, light settings) on 16 vCPUs (AMD EPYC), summing to 69 min.", "r²SCAN relaxation, 2 runs (spin-polarised): 67 s (44 atoms, 56 k-points, 5 steps) and 1.8 min (88 atoms, 45 k-points, 3 steps) on 16 vCPUs (AMD EPYC).", "r²SCAN single point, 8 runs: from 17 s (44 atoms, 84 k-points, light settings) to 2.4 min (88 atoms, 45 k-points, spin-polarised, light settings) on 16 vCPUs (AMD EPYC), summing to 12 min.", "r²SCAN relaxation (44 atoms, 132 k-points, spin-polarised, 5 steps): 16 min on 16 vCPUs (AMD EPYC).", "r²SCAN single point with band energies (88 atoms, 72 k-points, bands at 54 k-points, spin-polarised): 4.1 min on 16 vCPUs (AMD EPYC).", "Together these used 28 vCPU-hours."]}}